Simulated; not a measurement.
{"formula": "Pb3BiV3O12", "space_group": "Cc", "property": "relaxed structure and ground state", "method": {"name": "vdW-DF-cx", "program": "VASP 6.6.1", "in_general": "The crystal is relaxed with density functional theory in VASP, a plane-wave PAW code, using vdW-DF-cx, a nonlocal van der Waals functional, with spin. DFT starts from a learned potential's guess (PET-MAD or PET-OMat) where that lies near the starting structure, and from the starting structure too where the guess goes far. A few collinear magnetic orders are tried wherever a moment survives, and the relaxation keeps the starting symmetry unless such an order lowers it. All this is at 0 K, for perfectly ordered crystals, without zero-point energy, spin–orbit coupling or a Hubbard U. VASP gives the energies, forces and stresses, and our own optimiser moves the atoms and the cell, with the stress corrected for the finite cutoff.", "caveats": ["Spin–orbit coupling, which is left out, may narrow this gap. In our tests on 266 insulators with bismuth, pooled over methods from PBE and r²SCAN to hybrids and G₀W₀, it took 0.45 eV off the gap in the median, and up to 1.7.", "The real crystal is cubic, with Pb and Bi mixed on one site. This is an ordered model of it."]}, "structure": {"cell": {"a": 10.743, "b": 15.184, "c": 9.298, "beta": 125.29}, "sites": [["Pb", "4a", 0, -0.0014, 0], ["Pb", "4a", 0.0784, 0.4253, 0.3505], ["Pb", "4a", 0.1003, 0.2511, 0.6957], ["Bi", "4a", 0.3334, 0.1673, 0.3496], ["V", "4a", 0.2516, 0.3718, 0.1034], ["V", "4a", 0.3123, 0.0629, 0.9738], ["V", "4a", 0.442, 0.3106, 0.72], ["O", "4a", 0.0538, 0.1173, 0.1965], ["O", "4a", 0.0668, 0.3462, 0.9253], ["O", "4a", 0.1456, 0.0801, 0.7742], ["O", "4a", 0.2508, 0.3301, 0.576], ["O", "4a", 0.258, 0.4045, 0.2827], ["O", "4a", 0.2808, 0.0765, 0.1358], ["O", "4a", 0.3128, 0.4573, 0.0408], ["O", "4a", 0.3621, 0.2784, 0.1602], ["O", "4a", 0.3817, 0.0429, 0.494], ["O", "4a", 0.444, 0.1345, 0.9973], ["O", "4a", 0.476, 0.2057, 0.6772], ["O", "4a", 0.4886, 0.3223, 0.9285]], "relaxed_in": "vdW-DF-cx", "starting_structure": "a calculated one from the Materials Project", "before_relaxation": {"space_group": "Cc", "cell": {"a": 11.003, "b": 15.57, "c": 9.503, "beta": 125.3}, "sites": [["Pb", "4a", 0, 0.0002, 0], ["Pb", "4a", 0.0864, 0.4191, 0.3472], ["Pb", "4a", 0.0964, 0.2487, 0.6815], ["Bi", "4a", 0.3428, 0.1626, 0.3451], ["V", "4a", 0.2538, 0.3735, 0.096], ["V", "4a", 0.3171, 0.0626, 0.9686], ["V", "4a", 0.4443, 0.3114, 0.7163], ["O", "4a", 0.055, 0.116, 0.1949], ["O", "4a", 0.0702, 0.3467, 0.9161], ["O", "4a", 0.1553, 0.0787, 0.7672], ["O", "4a", 0.2532, 0.3279, 0.5711], ["O", "4a", 0.2575, 0.405, 0.2728], ["O", "4a", 0.2792, 0.0784, 0.1244], ["O", "4a", 0.314, 0.4598, 0.0364], ["O", "4a", 0.3662, 0.2824, 0.1552], ["O", "4a", 0.3874, 0.0427, 0.491], ["O", "4a", 0.4486, 0.1339, 0.9962], ["O", "4a", 0.4806, 0.208, 0.675], ["O", "4a", 0.4862, 0.3248, 0.9222]]}}, "values": {"volume_Å3_per_atom": 16.29, "density_g_per_cm3": 6.31, "formation_energy_eV_per_atom": -1.987, "band_gap_eV": 2.57, "least_direct_gap_eV": 2.68, "magnetic_order": "none"}, "notes_on_the_results": {"notes": ["Relaxed Pb₃BiV₃O₁₂: space group Cc, 38 atoms in the primitive cell, 16.29 Å³ per atom, 6.31 g/cm³", "Neighbours: Pb1, Pb2 and Pb3 have 6 O at 2.33 to 2.77 Å. Bi has 6 O (3 at 2.19 to 2.21 and 3 at 2.56 to 2.59 Å). V1, V2 and V3 have 4 O at 1.70 to 1.74 Å [VO₄ tetrahedron, angles 107 to 113°]. O1, O8 and O11 have 1 V at 1.72 to 1.73 Å, 1 Pb at 2.39 to 2.43 Å and 1 Bi at 2.56 to 2.59 Å. O2, O6 and O9 have 1 V at 1.74 Å, 1 Bi at 2.19 to 2.21 Å (V–O–Bi 141 to 143°) and 1 Pb at 2.76 to 2.77 Å. O3, O5 and O10 have 1 V at 1.70 Å and 2 Pb at 2.37 to 2.66 Å. O4, O7 and O12 have 1 V at 1.70 to 1.71 Å and 2 Pb (1 at 2.33 to 2.34 and 1 at 2.72 to 2.74 Å). The shortest Pb–V distance is 3.63 Å and Bi–V 3.65 Å.", "Formation energy: −1.987 eV per atom, from fcc Pb (space group Fm-3m), rhombohedral Bi (space group R-3m), bcc V (space group Im-3m) and O₂ molecules.", "Magnetism: no moments survive from a start with parallel spins.", "Band gap (vdW-DF-cx): 2.57 eV, indirect, from the zone-boundary point k = (1, 0, −0.5) to a point near k = (0.03, 0, 0.4). The least direct gap is 2.68 eV, at a point near k = (0.03, 1, −0.43). Spin–orbit coupling, which is left out, may narrow this gap. In our tests on 266 insulators with bismuth, pooled over methods from PBE and r²SCAN to hybrids and G₀W₀, it took 0.45 eV off the gap in the median, and up to 1.7. Here k is in the reciprocal axes of the conventional cell."]}, "run_times": {"this_calculation": ["The learned potential PET-OMat, first guess at the structure, which DFT may not use (38 atoms): 11 s on 4 vCPUs (AMD EPYC).", "VASP, vdW-DF-cx single point, 2 runs (38 atoms): 3.2 min (8 k-points, spin-polarised, light settings) and 12 min (36 k-points) on 32 vCPUs.", "The learned potential PET-OMat, finite-difference Hessian to precondition DFT's relaxation (38 atoms): 17 s on 4 vCPUs (AMD EPYC).", "VASP, vdW-DF-cx relaxation (38 atoms, 8 k-points, 6 steps): 18 min on 32 vCPUs (Intel Xeon).", "VASP, vdW-DF-cx single point with band energies (38 atoms, 3×3×3 k-mesh, bands at 135 k-points): 62 min on 32 vCPUs (AMD EPYC).", "Together these used 51 vCPU-hours."]}}